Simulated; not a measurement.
{"material": "amorphous SiO₂/largely crystalline HfO₂ with an oxide layer of 50% Dy and 50% Gd, at 3.6×10¹⁴ cations/cm²", "family": "thinner and thicker dipole layers between amorphous silica and largely crystalline hafnia", "design": {"dopant": "Dy", "codopant": "Gd", "share": 50, "cations": 4}, "added_cations_1e14_per_cm2": {"Dy": 1.81, "Gd": 1.81}, "method": "Learned potentials made this structure. NEP89 quenched the two films, and PET-MAD relaxed them, and then, with every mass set to 25 u, melted the middle of the stack at 5000 K, held it at 3200 K for 4.5 ps, cooled it to 1400 K in 9 ps and then to 100 K, and relaxed it. r²SCAN in VASP at 420 eV (PAW, Γ point, dipole correction) then relaxed it for up to 12 steps, towards 0.12 eV/Å. Atoms tagged 0 stayed where the potentials put them, and those tagged 2 moved as one body. A threshold shift is the vacuum step of a blank, which is the same stack with a layer of HfO₂, less this stack's. The learned potential is poor for open 4f shells, so it melted Y in place of Dy, and only the DFT relaxation tells the two apart. There Dy is trivalent, with its 4f electrons held in the core, so their levels are left out of the gap. The learned potential is poor for open 4f shells, so it melted Y in place of Gd, and only the DFT relaxation tells the two apart. There Gd is trivalent, with its 4f electrons held in the core, so their levels are left out of the gap. Our DFT code has no PAW file of Eu, Gd or Yb with 4f in the core, so VASP calculated these cells. The undoped ones are our DFT code's. The blank's layer has as many cations as this one. What HSE06 adds to the blank is taken from a blank with eight. No cell was tested for whether bonds still join the silica to the hafnia.", "check_against_measurements": "At this dose the method failed its check. With La, Al and Y, mean shifts from the blank were 0.165 V off, where predicting no shift gives 0.166, though the three came out in the measured order. From the stack with no layer, which wasn't the check's zero, they were 0.05 V off. The measured values were interpolated or scaled from other doses, and the other elements and quantities are unchecked at this one. Measured with Dy alone, in other stacks: about −0.25 V from a 1 nm cap, of which an unknown share reached the interface (Van Elshocht et al., Journal of Vacuum Science and Technology B 27, 209, 2009). Measured with Gd alone, in other stacks: about −0.35 V from a cap of unknown dose, though +0.11 V without the gate's silicon overlayer (Caraveo-Frescas et al., Applied Physics Letters, 2012).", "limits": "There is no silicon channel, gate metal or fixed charge, and the layer was put at the interface by hand. The potentials have no explicit long-range electrostatics. PET-MAD's energies favour large dipoles more than r²SCAN's do, so it probably exaggerates differences between layers. The slab's free faces can set its gap. The melt's height is fixed by an assumed volume for each oxide, which the added thickness mostly repeats.", "note": "This is one small glass. Its step scatters from glass to glass by 0.6 to 1.2 V, depending on the layer, so only the mean of many is a prediction. A state's shares are of its weight inside VASP's PAW spheres, and another division would give other shares.", "caution": "Some of these results are doubtful; see the notes after them.", "zero_of_the_shifts": "The blank only adds HfO₂ to HfO₂, which should shift nothing, yet its vacuum step lies 0.21 ± 0.05 V from that of the stack with no layer, for an unknown cause. So the zero of these shifts is unsure by about that much, and those from the blank were mostly more negative than the measured ones.", "threshold_shift_of_all_cells_V": {"mean": -0.305, "standard_error": 0.072, "cells": 127, "mean_from_the_stack_with_no_layer": -0.09}, "r2SCAN": {"vacuum_step_hafnia_less_silica_eV": -0.523, "slab_gap_eV": 4.259, "highest_filled_state_shares": {"O": 0.88, "Si": 0.0, "Hf": 0.04, "Dy": 0.0, "Gd": 0.08}, "lowest_empty_state_shares": {"O": 0.2, "Si": 0.0, "Hf": 0.79, "Dy": 0.0, "Gd": 0.0}, "threshold_shift_V": -0.868, "largest_force_left_eV_per_angstrom": 0.107, "dopants": {"Dy": {"effective_coordination_number": 5.67, "oxygen_bond_angstrom": 2.311, "share_of_its_oxygens_on_Si": 0.38, "share_of_its_oxygens_on_Hf": 0.85}, "Gd": {"effective_coordination_number": 4.49, "oxygen_bond_angstrom": 2.282, "share_of_its_oxygens_on_Si": 0.5, "share_of_its_oxygens_on_Hf": 0.5}}, "Si_O_Si_bridges": 42, "oxygens_on_one_Si": 12, "O_O_bonds": 0}, "structure_from_the_learned_potentials": {"cell_angstrom": [10.5, 10.5, 28.0], "elements": "O O O O O O O O O O Si O O Si O Si O Si Si Si O O Si O Si Si O O O O O O O O O Si Si Si Si O O O O Si Si Si Si O O O O O O Si O Si Si Si O Si Si O O O Si O O O O O O O O O Hf O O Hf O O O O Hf Hf O Hf Hf O O O O O O O Hf Hf Hf O O O Hf O O O O Hf O O O O O Hf Hf O O O O Hf O O O Hf Hf O O Hf Hf O O O Hf O Hf O O Hf Hf O Hf O Hf O O O Dy O O Dy Gd O O Gd O O", "tags": "1111110101100110011011001100011111101000000011001010110101000101010000002122121222221111211211111221122111122212122222112121221122222111112122111111111111", "positions_angstrom": [[10.392, 4.262, 13.413], [4.109, 6.266, 13.032], [9.401, 9.717, 10.819], [1.097, 0.561, 10.182], [2.074, 4.991, 11.867], [9.994, 1.72, 15.694], [4.453, 9.65, 6.776], [1.025, 0.698, 17.451], [8.537, 1.467, 6.327], [8.491, 7.234, 10.59], [3.681, 5.279, 11.84], [7.376, 3.233, 5.014], [0.946, 4.693, 7.016], [3.789, 2.579, 12.604], [5.778, 0.066, 10.571], [6.876, 3.673, 8.938], [5.668, 2.308, 6.539], [10.469, 0.753, 14.396], [1.501, 2.133, 10.386], [7.638, 4.477, 6.055], [7.633, 4.66, 10.032], [6.961, 2.128, 9.48], [7.037, 1.801, 5.799], [3.736, 7.984, 8.835], [0.325, 2.088, 17.043], [10.316, 10.25, 9.586], [4.227, 7.091, 6.428], [0.634, 2.072, 6.608], [2.06, 8.692, 6.909], [0.936, 7.757, 14.906], [4.534, 3.905, 12.006], [4.042, 5.892, 10.388], [9.952, 8.537, 18.379], [0.394, 2.931, 11.269], [10.016, 5.274, 11.074], [10.15, 5.696, 7.04], [9.917, 8.198, 14.585], [1.544, 3.213, 7.345], [5.978, 0.838, 9.186], [6.539, 0.26, 5.422], [0.088, 8.867, 8.742], [5.784, 6.479, 8.405], [7.687, 3.846, 7.553], [4.573, 2.698, 7.665], [5.816, 9.247, 11.482], [4.808, 7.035, 9.576], [0.469, 8.68, 7.16], [9.09, 5.178, 5.915], [5.683, 7.925, 10.571], [5.279, 3.87, 8.58], [7.285, 9.038, 12.186], [10.352, 9.984, 6.384], [2.821, 2.143, 11.329], [8.73, 8.467, 11.644], [9.738, 0.863, 8.514], [0.571, 4.415, 11.987], [5.798, 6.813, 6.797], [8.905, 5.762, 10.03], [4.536, 1.378, 8.621], [9.944, 0.983, 6.914], [3.575, 8.362, 7.246], [8.933, 7.483, 15.665], [6.461, 5.6, 5.968], [3.645, 8.254, 15.225], [6.073, 9.755, 6.639], [4.713, 1.356, 13.05], [9.519, 5.755, 8.533], [6.605, 8.215, 6.487], [3.15, 3.108, 7.004], [6.627, 10.364, 8.055], [1.504, 2.949, 8.933], [10.481, 7.232, 6.643], [4.595, 1.419, 21.168], [9.761, 0.319, 19.401], [1.093, 8.14, 22.558], [1.09, 9.394, 20.975], [2.283, 8.361, 18.026], [6.342, 5.556, 21.458], [6.014, 9.536, 14.909], [1.095, 6.668, 21.17], [6.341, 4.181, 22.928], [8.089, 9.396, 20.975], [9.842, 5.557, 21.458], [4.595, 2.888, 22.56], [8.159, 5.044, 17.045], [0.978, 9.826, 18.822], [6.97, 4.789, 15.396], [5.24, 4.389, 16.316], [8.092, 6.671, 21.168], [9.288, 1.28, 13.386], [3.016, 5.382, 16.651], [1.096, 4.143, 20.978], [6.415, 5.13, 19.25], [4.826, 9.848, 17.51], [3.46, 3.384, 15.982], [2.186, 7.177, 16.349], [4.054, 8.826, 18.972], [2.844, 1.741, 22.985], [2.842, 4.182, 22.936], [2.906, 0.006, 19.37], [8.083, 3.931, 18.788], [9.838, 1.742, 22.985], [2.844, 6.992, 22.986], [6.868, 2.505, 18.098], [6.339, 0.151, 19.38], [6.208, 8.512, 16.698], [3.119, 3.088, 14.044], [6.342, 9.432, 22.933], [8.093, 1.424, 21.159], [4.593, 6.671, 21.166], [4.7, 9.157, 12.642], [9.84, 0.306, 21.459], [4.62, 5.158, 18.316], [6.341, 6.99, 22.985], [9.842, 6.992, 22.984], [4.599, 9.395, 20.973], [4.59, 4.144, 20.977], [2.842, 0.306, 21.458], [4.85, 7.26, 17.95], [7.483, 7.901, 18.192], [1.092, 1.419, 21.175], [5.048, 7.666, 14.013], [4.594, 8.14, 22.558], [2.944, 5.562, 19.349], [2.843, 9.433, 22.927], [8.093, 2.89, 22.554], [5.197, 1.49, 18.08], [1.558, 3.135, 16.776], [8.093, 4.148, 20.972], [6.347, 1.739, 22.982], [8.092, 8.141, 22.559], [9.841, 4.184, 22.929], [6.345, 0.304, 21.457], [4.015, 3.126, 18.222], [1.537, 0.557, 14.213], [9.209, 6.808, 17.582], [8.157, 9.737, 18.828], [0.585, 6.248, 17.193], [1.093, 2.892, 22.562], [9.715, 9.822, 14.867], [2.844, 5.554, 21.462], [9.838, 9.433, 22.93], [9.622, 5.44, 19.246], [7.411, 5.165, 13.557], [1.145, 4.592, 18.54], [9.923, 2.924, 18.133], [7.541, 10.212, 16.971], [3.744, 0.122, 14.504], [7.646, 0.687, 15.013], [6.179, 6.867, 15.471], [9.547, 8.028, 12.98], [8.488, 3.426, 12.954], [7.393, 2.855, 14.828], [4.459, 1.564, 16.147]]}, "structure_after_r2SCAN": {"cell_angstrom": [10.5, 10.5, 28.0], "elements": "O O O O O O O O O O Si O O Si O Si O Si Si Si O O Si O Si Si O O O O O O O O O Si Si Si Si O O O O Si Si Si Si O O O O O O Si O Si Si Si O Si Si O O O Si O O O O O O O O O Hf O O Hf O O O O Hf Hf O Hf Hf O O O O O O O Hf Hf Hf O O O Hf O O O O Hf O O O O O Hf Hf O O O O Hf O O O Hf Hf O O Hf Hf O O O Hf O Hf O O Hf Hf O Hf O Hf O O O Dy O O Dy Gd O O Gd O O", "tags": "1111110101100110011011001100011111101000000011001010110101000101010000002122121222221111211211111221122111122212122222112121221122222111112122111111111111", "positions_angstrom": [[10.314, 4.238, 13.362], [3.944, 6.161, 12.94], [9.247, 9.729, 10.73], [1.05, 0.515, 10.189], [2.001, 4.916, 11.716], [9.652, 1.815, 15.337], [4.453, 9.65, 6.776], [0.629, 0.745, 17.097], [8.537, 1.467, 6.327], [8.384, 7.243, 10.481], [3.602, 5.184, 11.722], [7.376, 3.233, 5.014], [0.946, 4.693, 7.016], [3.761, 2.509, 12.485], [5.729, 0.043, 10.534], [6.876, 3.673, 8.938], [5.668, 2.308, 6.539], [10.138, 0.799, 14.092], [1.46, 2.088, 10.351], [7.638, 4.477, 6.055], [7.608, 4.653, 10.032], [6.958, 2.128, 9.486], [7.037, 1.801, 5.799], [3.736, 7.984, 8.835], [-0.05, 2.157, 16.705], [10.264, 10.235, 9.581], [4.227, 7.091, 6.428], [0.634, 2.072, 6.608], [2.06, 8.692, 6.909], [0.676, 7.886, 14.762], [4.502, 3.834, 11.879], [3.985, 5.825, 10.288], [9.599, 8.625, 18.063], [0.353, 2.886, 11.224], [9.927, 5.243, 11.066], [10.15, 5.696, 7.04], [9.658, 8.267, 14.41], [1.544, 3.213, 7.345], [5.978, 0.838, 9.186], [6.539, 0.26, 5.422], [0.088, 8.867, 8.742], [5.784, 6.479, 8.405], [7.687, 3.846, 7.553], [4.573, 2.698, 7.665], [5.688, 9.218, 11.421], [4.777, 6.994, 9.557], [0.469, 8.68, 7.16], [9.09, 5.178, 5.915], [5.657, 7.851, 10.57], [5.279, 3.87, 8.58], [7.152, 9.058, 12.156], [10.352, 9.984, 6.384], [2.821, 2.055, 11.216], [8.575, 8.477, 11.54], [9.738, 0.863, 8.514], [0.507, 4.363, 11.944], [5.798, 6.813, 6.797], [8.86, 5.772, 10.006], [4.536, 1.378, 8.621], [9.944, 0.983, 6.914], [3.575, 8.362, 7.246], [8.632, 7.546, 15.432], [6.461, 5.6, 5.968], [3.304, 8.28, 15.004], [6.073, 9.755, 6.639], [4.678, 1.304, 13.007], [9.519, 5.755, 8.533], [6.605, 8.215, 6.487], [3.15, 3.108, 7.004], [6.627, 10.364, 8.055], [1.504, 2.949, 8.933], [10.481, 7.232, 6.643], [4.231, 1.529, 20.801], [9.416, 0.412, 19.056], [0.729, 8.25, 22.191], [0.726, 9.504, 20.608], [1.915, 8.423, 17.74], [5.977, 5.665, 21.091], [5.627, 9.507, 14.676], [0.731, 6.778, 20.803], [5.977, 4.291, 22.561], [7.725, 9.506, 20.608], [9.478, 5.667, 21.091], [4.23, 2.998, 22.193], [7.821, 5.12, 16.756], [0.619, 9.903, 18.481], [6.643, 4.825, 15.143], [4.894, 4.424, 16.044], [7.728, 6.781, 20.801], [8.972, 1.292, 13.047], [2.666, 5.369, 16.395], [0.732, 4.252, 20.611], [6.07, 5.231, 18.92], [4.498, 9.866, 17.269], [3.135, 3.399, 15.765], [1.887, 7.18, 16.143], [3.664, 8.846, 18.676], [2.48, 1.851, 22.618], [2.478, 4.292, 22.569], [2.548, 0.074, 19.024], [7.722, 4.0, 18.467], [9.474, 1.852, 22.618], [2.48, 7.102, 22.619], [6.475, 2.613, 17.801], [6.029, 0.263, 19.049], [5.868, 8.536, 16.47], [2.947, 3.032, 13.82], [5.978, 9.542, 22.566], [7.729, 1.534, 20.792], [4.228, 6.78, 20.799], [4.439, 9.128, 12.425], [9.476, 0.416, 21.092], [4.266, 5.172, 18.042], [5.977, 7.1, 22.618], [9.478, 7.102, 22.617], [4.234, 9.505, 20.606], [4.226, 4.253, 20.61], [2.478, 0.416, 21.091], [4.466, 7.295, 17.656], [7.15, 7.971, 17.929], [0.727, 1.529, 20.808], [4.73, 7.685, 13.842], [4.23, 8.25, 22.191], [2.578, 5.656, 19.015], [2.479, 9.543, 22.56], [7.728, 3.0, 22.187], [4.854, 1.52, 17.808], [1.214, 3.173, 16.483], [7.728, 4.258, 20.605], [5.983, 1.849, 22.616], [7.728, 8.25, 22.192], [9.477, 4.294, 22.562], [5.981, 0.413, 21.09], [3.656, 3.159, 17.93], [1.216, 0.586, 13.939], [8.883, 6.874, 17.32], [7.829, 9.825, 18.485], [0.253, 6.313, 16.936], [0.728, 3.002, 22.195], [9.377, 9.884, 14.599], [2.479, 5.664, 21.096], [9.473, 9.543, 22.563], [9.27, 5.505, 18.931], [7.232, 5.27, 13.367], [0.791, 4.635, 18.224], [9.538, 2.99, 17.79], [7.177, 10.278, 16.648], [3.402, 0.103, 14.333], [7.217, 0.703, 14.606], [5.877, 6.891, 15.258], [9.419, 7.984, 12.812], [8.335, 3.534, 12.756], [7.086, 2.925, 14.565], [4.093, 1.556, 15.914]]}, "notes_on_the_results": {"known_limit": "Where our DFT code holds a lanthanide's 4f shell in the core, it uses pslibrary's PAW files with an added f projector. That projector was set by agreement with VASP, so a repeat in VASP isn't wholly independent. "}, "run_times": ["melt and quench of 2 cells with the learned potential PET-MAD, 64 runs (154 atoms): 1,922 to 4,210 s each on 4 vCPUs (AMD EPYC, Intel Xeon).", "r²SCAN relaxation in VASP, 128 runs (154 atoms): 624 to 10,352 s each on 16 vCPUs (AMD EPYC, Intel Xeon).", "HSE06 single point in VASP, 4 runs (154 atoms): 999 to 1,909 s each on 16 vCPUs (AMD EPYC, Intel Xeon)."]}